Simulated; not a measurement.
{"formula": "SrMgZnF6", "space_group": "P-31c", "property": "electric field gradients and quadrupole couplings", "method": {"name": "r²SCAN", "program": "dft", "known_error": "In our tests on 74 crystals, 83 quadrupole couplings of various elements lay typically 10% from the measured ones, and within 25% four times in five, though small ones can be far off."}, "notes": ["The gradients are for atoms at rest. Vzz is the tensor's principal value of largest size. A coupling is the size of eQVzz/h, for the isotope's tabulated quadrupole moment Q (Stone, IAEA, INDC(NDS)-0833, 2021).", "The remaining notes are on the crystal's structure and ground state.", "The gap of a halide in r²SCAN is typically 25 to 35% too narrow, by our tests."], "caution": "Some of these results are doubtful; see the notes after them.", "values": {"sites": {"Sr": {"Vzz_1e21_V_per_m2": -2.64, "asymmetry": 0.0, "isotope": "87Sr", "quadrupole_coupling_size_MHz": 19.4, "highest_NQR_line_MHz": 3.24}, "Mg": {"Vzz_1e21_V_per_m2": 0.21, "asymmetry": 0.0, "isotope": "25Mg", "quadrupole_coupling_size_MHz": 1.02, "highest_NQR_line_MHz": 0.305}, "Zn": {"Vzz_1e21_V_per_m2": 1.03, "asymmetry": 0.0, "Vzz_axis": "along c", "isotope": "67Zn", "quadrupole_coupling_size_MHz": 3.04, "highest_NQR_line_MHz": 0.912}, "F": {"Vzz_1e21_V_per_m2": -4.03, "asymmetry": 0.94}}}, "structure": {"cell": {"a": 5.268, "c": 10.397}, "sites": [["Sr", "2b", 0, 0, 0], ["Mg", "2c", "1/3", "2/3", 0.25], ["Zn", "2d", "2/3", "1/3", 0.25], ["F", "12i", 0.0065, 0.3696, 0.1439]], "relaxed_in": "r²SCAN", "starting_structure": "a calculated one from the Alexandria database"}, "ground_state": {"method": "r²SCAN", "program": "dft", "energy_above_hull_meV_per_atom": 17, "magnetic_order": "none"}, "notes_on_the_results": {"notes": ["Where the asymmetry is near 1, Vzz's sign and axis say little."]}, "run_times": {"this_property": ["r²SCAN single point with electric field gradients (18 atoms, 196 k-points): 11 s on 4 vCPUs (AMD EPYC)."]}}